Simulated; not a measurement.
{"formula": "Fe(O2)F2", "space_group": "P-1", "property": "refractive index and optical absorption", "method": {"name": "r²SCAN+U+rVV10 by independent particles, moved to HSE06's gap, without excitons, local fields, phonons or spin–orbit coupling", "program": "dft", "known_error": "We have no test on magnets, and in our tests on 54 other crystals with direct gaps over 1.2 eV, it missed the refractive index measured below the gap by 3% on average."}, "notes": ["Those differ slightly, which adds to the error of any difference between the runs, and can by itself fail a check.", "In a magnet one shift for all transitions is crude, and those within an ion's own shell, which colour many such crystals, are missing. Local fields would lower the index and the absorption most for light polarised perpendicular to its layers. In our tests on four layered semiconductors, that index less the one within the layers was 0.2 to 0.6 too high, so a large birefringence may be half the real one, and a small one many times too small or of the wrong sign.", "Local fields, which are strong in an O–O pair, would lower the index most along its bond, and can halve the birefringence.", "The onsets share the error of HSE06's gap. In our tests on 44 magnetic insulators of 3d metals, HSE06 missed the measured gap, mostly an edge of absorption, by 0.7 eV on average, and was usually too wide.", "The remaining notes are on the crystal's structure and ground state.", "In our tests on oxides, the gap in r²SCAN with a U missed measured ones by 0.5 eV on average, and was about as often too wide as too narrow.", "r²SCAN+U+rVV10 can choose the wrong magnetic order, or give one to a crystal that really has none."], "caution": "The crystal's structure or ground state is in some doubt; see the notes after the results.", "structure": {"cell": {"a": 3.21, "b": 3.226, "c": 7.341, "alpha": 89.88, "beta": 86.01, "gamma": 62.84}, "sites": [["Fe", "1a", 0, 0, 0], ["O", "2i", 0.0782, 0.8831, 0.5652], ["F", "2i", 0.3512, 0.3171, 0.8753]], "relaxed_in": "r²SCAN+U+rVV10 (U = 2.5 eV on Fe)", "starting_structure": "a calculated one from the Alexandria database"}, "values": {"refractive_index_at_long_wavelengths": 1.51, "electronic_permittivity": 2.3, "refractive_index_at_589_nm": 1.54, "refractive_index_at_589_nm_by_polarisation": {"at 30° from a": 1.47, "at 62° from c": 1.48, "at 29° from c": 1.68}, "birefringence_at_long_wavelengths": 0.181, "birefringence_at_589_nm": 0.217, "abbe_number": 15, "onset_of_direct_absorption_at_1_per_μm_eV": 2.95, "onset_above_band_gap_eV": 0.02, "onset_of_direct_absorption_at_10_per_μm_eV": 3.2, "direct_absorption_at_589_nm_per_μm": 0, "efficiency_of_an_ideal_solar_cell_0.5_μm_thick_by_direct_absorption_percent": 3.4}, "ground_state": {"method": "r²SCAN+U+rVV10", "program": "dft", "energy_above_hull_meV_per_atom": 198, "magnetic_order": "antiferromagnetic", "kind_of_order_is_decided_in_this_method": null}, "notes_on_the_results": {"notes": ["Every transition is moved up by 1.03 eV, which makes the least direct gap 2.94 eV, as in HSE06. That is also its band gap, to within 0.02 eV.", "The transition across r²SCAN+U+rVV10's least direct gap is weak: its Kane energy 2|p|²/m is 0.02 eV, as a mean over polarisations. No transition at that point up to 3.0 eV higher has a mean Kane energy of 1 eV.", "Some polarisation reaches 1 per μm at 2.94 eV, and each has done so by 4.20 eV. But they don't all reach it at once until 5.07 eV.", "Up to 10 eV, the mean ε₂, smoothed by 0.1 eV, has peaks of 0.83 at 3.2 eV, 1.0 at 4.3 eV, 0.22 at 5.2 eV and 3.9 at 8.8 eV.", "The mean indices, the absorption, its onsets and the efficiency are from n and k averaged over the three principal polarisations, whose permittivities are the eigenvalues of the complex tensor. The electronic permittivity is the mean of those eigenvalues in the static limit, and so needn't be the mean index squared.", "Sunlight (AM1.5G) offers 2.3 mA/cm² above the band gap of 2.92 eV, of which a film 500 nm thick on a mirror, with no reflection at its front, absorbs 1.4. With only the radiative loss of a perfect absorber with that gap, a film's efficiency would be 3.4%.", "The remaining notes are on the crystal's structure and ground state.", "The crystal's relaxation began in space group C2/m with 5 atoms in the primitive cell, and didn't keep that symmetry.", "The crystal holds O₂ or O₃ units that are hardly reduced. They gain from oxygen's fitted energy without having reacted, so it looks more stable than it is."]}, "run_times": {"this_property": ["HSE06 single point with band energies (10 atoms, 63 k-points, bands at 8 k-points, spin-polarised): 38 s on 16 vCPUs (Intel Xeon).", "PBEsol+U single point (10 atoms, 20 k-points, spin-polarised): 6 s on 4 vCPUs (Intel Xeon).", "PBEsol+U single point (10 atoms, 20 k-points, spin-polarised): 9 s on 16 vCPUs (Intel Xeon).", "PBEsol+U search for the lowest filling of the orbitals (10 atoms, 20 k-points, spin-polarised, light settings): 22 s on 4 vCPUs (Intel Xeon).", "HSE06 single point with band energies (10 atoms, 63 k-points, bands at 8 k-points, spin-polarised): 8.8 min on 16 vCPUs (Intel Xeon).", "r²SCAN+U+rVV10 single point with independent-particle optics, 2 runs (10 atoms, 288 k-points, spin-polarised): 53 s (1 k-point for the optics, 25 empty bands) and 4.5 min (40 empty bands, k·p interpolation between the k-points) on 16 vCPUs (Intel Xeon).", "Together these used 4.0 vCPU-hours."]}}